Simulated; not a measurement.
{"formula": "Na4Np3TcN8", "space_group": "R-3m", "property": "magnetic ground state among collinear orders", "method": {"name": "r²SCAN", "program": "dft", "known_error": "On compounds of Ce, Yb and the actinides in our tests, it told rightly whether a magnet has a net moment or is an antiferromagnet in 29 of 41, and gave moments to 30 of 43 that have no magnetic order."}, "notes": ["The moments are spins alone, and a site's is that within a sphere whose radius is about 0.4 of its atom's shortest bond.", "A label such as N1 counts that element's sites, in the structure's order.", "The values with spin–orbit coupling rest on a further run, with no atom moved and the spins started along c. All the others leave it out. A small change in an actinide's spin doesn't show that the coupling matters little.", "A partly filled 5f shell has several states in r²SCAN, and a calculation can end in one that is up to 0.1 eV per atom above the lowest, with another gap and another ranking of the magnetic orders. In our tests, r²SCAN's volumes for metals with moments on uranium, plutonium or americium ran from 6% too small to 15% too large.", "The moments on neptunium are the spins alone, without the orbital moment, which opposes the spin and is usually as large or larger. The real moments on neptunium, and their order, may be quite different, and in many such metals they vanish.", "r²SCAN can give a metal moments that are too large, or that the real one lacks, and can choose the wrong order."], "caution": "Some of these results are doubtful; see the notes after them.", "values": {"magnetic_order": "antiferromagnetic", "kind_of_order_is_decided_in_this_method": false, "net_moment_μB_per_formula_unit": 0.0, "site_moments_μB": {"Np": [1.85, -1.85], "Tc": [1.57, -1.57], "N1": [0.15, -0.15], "N2": [0.1, -0.1]}, "with_spin_orbit": {"sizes_of_spin_moments_μB": {"Np": 1.69, "Tc": 1.58}}, "without_it_on_the_same_k_points": {"sizes_of_spin_moments_μB": {"Np": 1.85, "Tc": 1.57}}, "list_of_orders": [{"order": "the ground state's order (spins opposed in none of the Np–Np pairs at 3.36 Å, none of the Np–Tc pairs at 3.36 Å, none of the Np–Np pairs at 5.82 Å and all at 5.94 Å)", "energy_meV_per_magnetic_atom": -1.7}, {"order": "parallel spins", "energy_meV_per_magnetic_atom": 0}, {"order": "spins opposed in 1/3 of the Np–Np pairs at 3.36 Å, 1/3 of the Np–Tc pairs at 3.36 Å, 2/3 of the Np–Np pairs at 5.82 Å and 2/3 at 5.94 Å", "energy_meV_per_magnetic_atom": 66}, {"order": "Np opposed to Tc (spins opposed in none of the Np–Np pairs at 3.36 Å, all of the Np–Tc pairs at 3.36 Å, none of the Np–Np pairs at 5.82 Å and none at 5.94 Å)", "energy_meV_per_magnetic_atom": 101}]}, "structure": {"cell": {"a": 6.722, "c": 16.837}, "sites": [["Na", "3a", 0, 0, 0], ["Na", "9e", 0.5, 0, 0], ["Np", "9d", 0.5, 0, 0.5], ["Tc", "3b", 0, 0, 0.5], ["N", "6c", 0, 0, 0.2301], ["N", "18h", 0.1636, 0.8364, 0.5625]], "relaxed_in": "r²SCAN", "starting_structure": "a calculated one from the Alexandria database"}, "ground_state": {"method": "r²SCAN", "program": "dft", "energy_above_hull_meV_per_atom": 76}, "notes_on_the_results": {"notes": ["By their coarse meshes of k-points, the list's energies can be several meV off.", "The magnetic order is undecided, since the lowest states are too close to rank with confidence. One of them has a net moment of 8.0 μB per formula unit, and the values are for another. Spins are parallel out to 5.82 Å, and opposed in all of the Np–Np pairs at 5.94 Å and in all of the Np–Tc pairs at 5.94 Å. The spins form alternating (001) layers, 5.6 Å apart.", "This is the lowest state found from ten collinear starts. The list's distances and energies, per Np or Tc atom, are from rougher runs with fewer k-points, on the structure relaxed from parallel spins. With the full k-points, and relaxed only where that promised a gain, this state lies 1.9 meV per Np or Tc atom below parallel spins. Relaxing this order promised next to no gain, so its structure is the one to which the parallel start relaxed. The list leaves out further states, from +79 up.", "The ground state's Fermi level lies about 0.3 eV above a gap of about 0.4 eV, with 4 electrons between them for every 32 atoms. DFT can miss strong correlation in the 5f bands of neptunium, so the real states at the Fermi level may be quite different."]}}